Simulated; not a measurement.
{"formula": "ZnSiAsP", "space_group": "Cc", "property": "point defect", "of": {"defect": "Al on Si's site"}, "method": {"name": "HSE06 supercell at one k-point, with the atoms held where r²SCAN left them after a search in PBEsol, and corrected for its size", "program": "VASP 6.6.1, with our DFT code for the band gap and the permittivities, and pydefect 0.10.1 for the correction"}, "notes": ["Charges from +1 to −1 were calculated, in a supercell of 48 atoms whose images lie 10.2 Å apart. There, at one mean-value k-point, away from Γ, VASP relaxed eight defect structures with PBEsol, and then, with r²SCAN, the best at each charge that the defect held. A relaxation stops, often at its first step in the second functional, once it is predicted to gain under 4 meV more in the first or 8 meV in the second, and that gain is counted. One that runs out of steps may have up to 50 meV left. The size correction (after Kumagai and Oba) uses a static permittivity of 11.8 to 12.0 by axis.", "Only the nearest neighbours are listed, so longer bonds may be left out.", "A shallow level's depth isn't the hybrid's own, since the model takes its mass and permittivity from the study in r²SCAN.", "The remaining notes are on the crystal's structure and ground state.", "The gap in r²SCAN is typically 20 to 30% too narrow, by our tests."], "caution": "Some of these results are doubtful; see the notes after them.", "structure": {"cell": {"a": 7.771, "b": 7.766, "c": 6.576, "beta": 125.75}, "sites": [["Zn", "4a", 0, 0.1338, 0], ["Si", "4a", 0.0137, 0.3803, 0.4998], ["As", "4a", 0.1403, 0.1307, 0.7499], ["P", "4a", 0.1256, 0.3842, 0.2502]], "relaxed_in": "r²SCAN", "starting_structure": "a calculated one from the Open Quantum Materials Database"}, "values": {"host_band_gap_eV": 1.81, "stable_charges": [0, -1], "transition_levels": [{"charges": "0/-1", "above_valence_band_eV": 0.03, "below_conduction_band_eV": 1.78, "kind": "shallow acceptor"}]}, "ground_state": {"method": "r²SCAN", "program": "our DFT code", "energy_above_hull_meV_per_atom": 4, "magnetic_order": "none"}, "notes_on_the_results": {"notes": ["VASP then ran HSE06 on two of the defect's structures and on the perfect cell, with the atoms held. Those are the states that were stable in r²SCAN or might become so, and the hybrid hasn't tested any other charge. The valence-band top is the perfect cell's highest level, moved by r²SCAN's step from its k-point to the true top, and the gap of 1.8 eV is HSE06's by our DFT code.", "As the Fermi level rises through the gap, the defect's charge goes from 0 to −1. (0/−1) is shallow: no deeper state of its hole was found, and a hydrogen-like model with a calculated band mass of 0.33 free-electron masses binds it by roughly 0.032 eV. No positive state was found to be stable in the gap.", "Counting from the valence-band top, the study from r²SCAN's energies, in the same gap, has (0/−1) shallow, about 0.032 eV from the valence-band top by a hydrogen-like model.", "At a charge of −1, it has 2 P at 2.34 Å and 2 As at 2.41 Å, where Si had 2 P at 2.26 Å and 2 As at 2.36 Å.", "In HSE06 some of the charge is in a band at a charge of 0, so that state is left out.", "These further numbers aren't settled. A state at a charge of 0 isn't counted, since some of the charge is in a band. If it is counted, then by HSE06's own states, at 0 and −1, (0/−1) lies 0.11 eV above the valence-band top. The energy of so spread a hole depends on the cell. At its one k-point, the perfect crystal's highest filled level lies 0.27 eV below the valence-band top, and the hole gains up to 0.14 eV by exchange with itself."], "on_the_method": {"known_error": "Only two deep acceptors' levels were checked, which were 0.06 and 0.13 eV deeper than measured."}}, "run_times": {"this_property": ["Our DFT code, r²SCAN single point (8 atoms, 60 k-points): 10 s on 4 vCPUs (AMD EPYC).", "Our DFT code, HSE06 single point with band energies (8 atoms, 100 k-points, bands at 3 k-points): 83 s on 16 vCPUs (AMD EPYC).", "Our DFT code, r²SCAN single point with band energies (8 atoms, 128 k-points, bands at 4 k-points): 17 s on 4 vCPUs (AMD EPYC).", "Our DFT code, r²SCAN DFPT Γ-point phonons, permittivity and Born charges with their ground state (8 atoms, 128 k-points, 432-point k-mesh for the density and further k-points of its own for the field's response): 75 s on 16 vCPUs (AMD EPYC).", "pydefect, finite-size charge corrections, 8 runs: 2 to 3 s each on 4 vCPUs (AMD EPYC), summing to 18 s.", "Its runs, timed or not, include those on the perfect crystal, and the semilocal search for the defect's structures."]}}